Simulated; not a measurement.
{"formula": "KSr2Ta3O10", "space_group": "P4/mmm", "property": "refractive index and optical absorption", "method": {"name": "r²SCAN by independent particles, moved to HSE06's gap, without excitons, local fields, phonons or spin–orbit coupling", "program": "dft", "known_error": "In our tests on 54 crystals with direct gaps over 1.2 eV, it missed the refractive index measured below the gap by 3% on average, while Abbe numbers were about a quarter too high, and absorption near the edge was often only half the measured."}, "notes": ["The onsets share the error of HSE06's gap. In our tests on 25 oxides of early transition metals to which it gave 2 to 4 eV, HSE06 missed the measured gap, mostly an edge of absorption, by 0.4 eV on average, and was usually too wide.", "The remaining notes are on the crystal's structure and ground state.", "The gap in r²SCAN is typically 20 to 30% too narrow, by our tests."], "caution": "Some of these results are doubtful; see the notes after them.", "structure": {"cell": {"a": 3.919, "c": 15.236}, "sites": [["K", "1a", 0, 0, 0], ["Sr", "2g", 0, 0, 0.353], ["Ta", "1d", 0.5, 0.5, 0.5], ["Ta", "2h", 0.5, 0.5, 0.2124], ["O", "2e", 0, 0.5, 0.5], ["O", "2h", 0.5, 0.5, 0.0961], ["O", "2h", 0.5, 0.5, 0.3714], ["O", "4i", 0, 0.5, 0.2398]], "relaxed_in": "r²SCAN", "starting_structure": "a calculated one, made by putting other elements into a structure from the Materials Project or the Crystallography Open Database and relaxing it with the learned potential PET-OMat"}, "values": {"refractive_index_at_long_wavelengths": 1.93, "electronic_permittivity": 3.74, "refractive_index_at_589_nm": 1.97, "refractive_index_at_589_nm_by_polarisation": {"across c": 1.95, "along c": 2.01}, "birefringence_at_long_wavelengths": 0.053, "birefringence_at_589_nm": 0.052, "abbe_number": 35, "onset_of_direct_absorption_at_1_per_μm_eV": 4.79, "onset_above_band_gap_eV": 1.23, "onset_of_direct_absorption_at_10_per_μm_eV": 5.66, "direct_absorption_at_589_nm_per_μm": 0, "efficiency_of_an_ideal_solar_cell_0.5_μm_thick_by_direct_absorption_percent": 0.0}, "ground_state": {"method": "r²SCAN", "program": "dft", "energy_above_hull_meV_per_atom": 32, "magnetic_order": "none"}, "notes_on_the_results": {"notes": ["Every transition is moved up by 1.00 eV, which makes the least direct gap 3.91 eV, as in HSE06. The band gap in HSE06 is 3.56 eV, and without phonons nothing is absorbed between the two.", "The transition across r²SCAN's least direct gap, at Γ, is forbidden or nearly so: its Kane energy 2|p|²/m is under 0.01 eV. The first transition at that point whose mean Kane energy is 1 eV or more lies 0.86 eV higher.", "Direct absorption that is under 1 per μm, but can still matter in a thick piece, begins at the least direct gap of 3.91 eV.", "Some polarisation reaches 1 per μm at 4.77 eV, and at 5.78 eV all of them do, a spread of 1.01 eV. By axis, it is first reached at 4.77 eV across c and 5.78 eV along c.", "Up to 11 eV, the mean ε₂, smoothed by 0.1 eV, has peaks of 5.6 at 7.6 eV and 4.5 at 9.9 eV.", "Spin–orbit coupling, which is left out, narrows the least direct gap by 0.07 eV, and may move the onsets by as much."]}, "run_times": {"this_property": ["HSE06 single point with band energies (16 atoms, 36 k-points, bands at 4 k-points): 16 s on 16 vCPUs (Intel Xeon).", "r²SCAN single point with independent-particle optics (16 atoms, 72 k-points, 36-point k-mesh for the optics, 139 bands, k·p interpolation between the k-points): 30 s on 4 vCPUs (AMD EPYC).", "r²SCAN single point with independent-particle optics (16 atoms, 72 k-points, 1 k-point for the optics, 51 empty bands): 13 s on 4 vCPUs (AMD EPYC).", "Together these used 7.1 vCPU-minutes."]}}